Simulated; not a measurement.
{"formula": "Y2Ru5SnB2", "space_group": "P4/mbm", "property": "optical response and colour of a metal", "method": {"name": "r²SCAN", "program": "dft", "known_error": "In our tests on 21 metals, its reflectance near 633 nm missed the measured one by 4 percentage points in the median, but by 19 to 28 in copper, TiN and AuAl₂, and in an earlier test by 38 in VN."}, "notes": ["The spectrum is that of independent particles, without local fields or spin–orbit coupling. The free electrons' damping isn't calculated, but taken as 0.1 eV. The transitions between bands are smeared by 0.1 eV, and their lifetimes, which would smooth peaks and dips, are left out.", "A reflectance is a flat surface's at normal incidence, and the colour is that of its mirror reflection in daylight. They and ε are means over polarisations. The film is free-standing and has that mean ε, and the sunlight is AM1.5G. The sphere is far smaller than the wavelength, and a value for a range is a mean over photon energy. The dip is the lowest clear local minimum from 390 to 750 nm, and its place is only rough.", "The lowest plasmon is taken as the first energy at which ε₁ rises through zero with an ε₂ under 2, or under 5 if that zero is sharp. The strongest peak of energy loss can lie far higher. Over 8 eV ε₁ often grazes zero, so the plasmon can be many eV wide, and another zero could have counted. Its energy hasn't been tested against measurement."], "structure": {"cell": {"a": 9.682, "c": 3.126}, "sites": [["Y", "4g", 0.1762, 0.6762, 0], ["Ru", "2c", 0, 0.5, 0.5], ["Ru", "8j", 0.07, 0.2239, 0.5], ["Sn", "2a", 0, 0, 0], ["B", "4g", 0.3795, 0.8795, 0]], "relaxed_in": "r²SCAN", "starting_structure": "a calculated one from the Alexandria database"}, "values": {"unscreened_plasma_energy_of_free_electrons_eV": 3.43, "least_unscreened_plasma_energy_over_polarisations_eV": 2.6, "polarisation_of_plasmon_and_onset": "along c", "lowest_plasmon_eV": 13.34, "interband_onset_eV": null, "reflectance_percent": {"450 nm": 42, "550 nm": 38, "633 nm": 44, "650 nm": 45}, "permittivity_at_633_nm": {"ε1": 2.3, "ε2": 13}, "dip_in_reflectance": {"wavelength_nm": 530, "reflectance_percent": 38}, "interband_ε2": {"0.5 eV": 67, "0.75 eV": 50, "1 eV": 27, "1.25 eV": 20, "1.5 eV": 17, "2 eV": 13, "3 eV": 16, "5 eV": 10}, "colour_CIELAB": {"L*": 69, "a*": 5, "b*": -3, "C*": 6}, "sunlight_absorbed_by_an_opaque_piece_percent": 47, "daylight_through_a_10_nm_film_percent": 36, "width_of_hyperbolic_range_eV": 0.0, "absorption_of_a_small_sphere_in_water_um2_per_um3": {"400 to 700 nm": 13, "700 to 1350 nm": 7.3}, "mean_interband_ε2_from_800_to_2500_nm": 34}, "ground_state": {"method": "r²SCAN", "program": "dft", "energy_above_hull_meV_per_atom": 4, "magnetic_order": "none"}, "notes_on_the_results": {"notes": ["The free electrons' plasma energy is 3.43 eV (2.6 across c and 4.7 along c). The plasmon is given for light polarised along c, where the crystal conducts best. That polarisation's ε₁ first rises through zero at 1.25 eV, but with an ε₂ of 16 that is too damped to count as a plasmon. The lowest zero that is sharp, or has little loss, is the plasmon at 13.34 eV.", "Up to 8 eV, the mean ε₂ of the transitions between bands has a local peak of 17 at 3.2 eV. For light polarised along c, the ε₂ of the transitions between bands is already over 1 at 0.3 eV, the lowest energy that is looked at, so no onset is given. A clear window, in which it stays under 1 just above the plasmon, is looked for only where the plasmon lies under 5 eV.", "At 633 nm, depending on the polarisation, it reflects 43% across c and 46% along c, a contrast of 2 points by the unrounded values.", "Between 0.5 and 5 eV, a small sphere of it in water absorbs with its most prominent peak at 2.16 eV, where its cross-section for each volume is 14 μm² per μm³ and ε is 3.6 + 12i for the polarisation that absorbs most. By 5 eV that cross-section has risen further, to 47. The sphere's plasmon needs ε₁ near −3.5 and a small ε₂.", "From 4.14 eV to 5.04 eV, ε₁ is negative for one polarisation and positive for another, and that is the widest of several such stretches. But to count as hyperbolic it has to be larger in size than ε₂ in both, and no such range is 0.05 eV wide. Within that stretch it comes nearest at 4.57 eV, where ε is 2.3 + 13i across c and −2.3 + 13i along c."]}, "run_times": {"this_property": ["r²SCAN single point with independent-particle optics (20 atoms, 224 k-points, 112-point k-mesh for the optics, 284 bands, k·p interpolation between the k-points): 8.4 min on 4 vCPUs (Intel Xeon)."]}}